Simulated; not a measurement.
{"formula": "WCo7", "space_group": "Fm-3m", "property": "Bader charges", "method": {"name": "r²SCAN, with Bader's analysis of the density", "program": "our DFT code", "known_error": "In our tests on over 100 crystals, our DFT code's and VASP's mean charges of an element differed by 0.01 e in the median, and by about 0.3 e at most, in perchlorates, where our DFT code's match a calculation with all the electrons."}, "notes": ["Sites are numbered by element in the order of the structure's list, and are given only where an element's atoms differ by 0.05 e or more.", "A Bader charge is not an oxidation state: in a salt it's usually smaller, and in an alloy it also counts how the atoms share the space.", "Our own script averages the atoms' charges, and gives any maximum of the density on a bond between two like atoms of a non-metal or metalloid to those atoms.", "Electrons between the atoms, as in an electride, count as an atom's unless the density has a maximum there.", "The values leave out spin–orbit coupling.", "The remaining notes are on the crystal's structure and ground state.", "r²SCAN puts the magnetic metals Cr, Fe and Co too low in energy beside many of their compounds, so one that has been made can seem unstable, most of all where that element is among its competing phases.", "r²SCAN can give a metal moments that are too large, or that the real one lacks, and can choose the wrong order."], "structure": {"cell": {"a": 7.088}, "sites": [["W", "4a", 0, 0, 0], ["Co", "4b", 0.5, 0.5, 0.5], ["Co", "24d", 0, 0.25, 0.25]], "relaxed_in": "r²SCAN", "starting_structure": "a calculated one from the Alexandria database"}, "values": {"mean_charges_e": {"W": 0.61, "Co": -0.09}, "charges_of_unlike_sites_e": {"Co1": 0.19, "Co2": -0.13}, "mean_basin_volumes_Å3": {"W": 13.4, "Co": 10.8}}, "ground_state": {"method": "r²SCAN", "program": "our DFT code", "energy_above_hull_meV_per_atom": 176, "magnetic_order": "ferromagnetic"}, "run_times": {"this_property": ["Our DFT code, r²SCAN single point with Bader charges (8 atoms, 1,024 k-points, spin-polarised): 44 s on 4 vCPUs (AMD EPYC)."]}}